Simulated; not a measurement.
{"formula": "Ag2PtO4", "space_group": "C2/m", "property": "orbital make-up of the electronic states", "method": {"name": "r²SCAN, with Löwdin's projections of the states", "program": "our DFT code", "known_error": "In our tests on 61 crystals, our DFT code and VASP agreed within 0.05 eV on a centre and 1 point on a share nine times in ten, but another choice of orbitals often changes a share by 10 to 60% of itself, and typically moves a centre by 0.1 eV, or by 0.3 for an early metal's d and 0.7 for a metal's p."}, "notes": ["Our DFT code projects the states on free atoms' orbitals, made orthogonal by Löwdin's method, and our own script averages over energy, so counts and shares are approximate.", "A shell's centre is the mean energy of the middle 80% of its filled states, over all its element's atoms, and its marks are the means around their 10% and 90% points. Its count includes its share of the bonds, so a formally empty shell has one too.", "What a shell has below the lowest energy that is counted, as in the 2s bands of N, O and F, is left out, so its count can be short.", "Energies are from the Fermi level, and states are counted down to −12 eV. A shell may have gaps between its marks, so its centre is a mean and needn't be a level. Weight in a distant band can pull a mark far out, and the centre too.", "Densities of states are of both spins, and are converged to about 5%, except beside narrow peaks and in dips. Those at the Fermi level are averaged over about 0.1 eV, so beside a steep edge they take in its tail.", "The rest of the states lies in shells that aren't named, such as most elements' outer s, or in no orbital, as between the atoms. Most metals' empty p shells aren't projected on, so their neighbours' counts and shares take in part of that weight.", "These states are calculated without spin–orbit coupling, which would split Pt 5d.", "The remaining notes are on the crystal's structure and ground state.", "Without a U, r²SCAN can turn an insulating oxide or halide with moments into a metal.", "The magnetic orders were compared without spin–orbit coupling, which is strong on Pt, and can change which is lowest.", "r²SCAN can give a metal moments that are too large, or that the real one lacks, and can choose the wrong order."], "caution": "The crystal's structure or ground state is in some doubt; see the notes after the results.", "structure": {"cell": {"a": 10.785, "b": 3.082, "c": 6.018, "beta": 115.51}, "sites": [["Ag", "4i", 0.3545, 0, 0.3772], ["Pt", "2a", 0, 0, 0], ["O", "4i", 0.1302, 0, 0.3386], ["O", "4i", 0.3981, 0, 0.0575]], "relaxed_in": "r²SCAN", "starting_structure": "a calculated one from the Alexandria database"}, "values": {"filled_shells": {"Ag 4d": {"electrons_per_atom": 9.6, "centre_eV": -2.86, "lower_mark_eV": -4.7, "upper_mark_eV": -1.1}, "Pt 5d": {"electrons_per_atom": 7.3, "centre_eV": -4.73, "lower_mark_eV": -7.3, "upper_mark_eV": -1.1}, "O 2p": {"electrons_per_atom": 4.9, "centre_eV": -3.7, "lower_mark_eV": -6.9, "upper_mark_eV": -0.7}}, "states_at_the_fermi_level_per_eV_per_atom": 0.19, "mean_states_per_eV_per_atom_in_ranges_from_the_fermi_level": {"−1.5 to 0 eV": 0.83, "−0.3 to 0 eV": 0.51, "0 to 0.3 eV": 0.39, "0 to 1.5 eV": 0.19}, "shares_at_the_fermi_level_percent": {"O 2p": 55, "Ag 4d": 24, "Pt 5d": 16, "the rest": 5}, "states_at_the_fermi_level_per_eV_per_atom_of_its_element": {"Ag 4d": 0.16, "Pt 5d": 0.22, "O 2p": 0.18}}, "ground_state": {"method": "r²SCAN", "program": "our DFT code", "energy_above_hull_meV_per_atom": 96, "magnetic_order": "ferromagnetic", "kind_of_order_is_decided_in_this_method": false}, "notes_on_the_results": {"notes": ["Within 1.5 eV of the Fermi level the density of states, per eV and atom and averaged over about 0.1 eV, is highest (1.07) at −1.10 eV. Within 1.5 eV of the Fermi level it is lowest (0.000) at +1.40 eV.", "The remaining notes are on the crystal's structure and ground state.", "The magnetic order is undecided, since the lowest states are too close to rank with confidence.", "Spin–orbit coupling takes the ground state's density of states at the Fermi level from 0.19 to 0.25 per eV per atom."]}, "run_times": {"this_property": ["Our DFT code, r²SCAN single point with density of states (7 atoms, 1,008 k-points, 5,808-point k-mesh for the density of states, spin-polarised): 54 s on 16 vCPUs (AMD EPYC)."]}}